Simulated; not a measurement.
{"formula": "BaSr3Co4O12", "space_group": "P1", "property": "surface energy and band edges", "of": {"face": "(0 1 -1)", "terminations": ["2 Sr, with 2 O at 0.16 Å beneath it as cut", "BaSr, with 2 O at 0.16 Å beneath it as cut"]}, "method": {"name": "r²SCAN+U (U = 2.3 eV on Co) on a slab", "program": "dft", "known_error": "Magnets with a gap are untested, and on ten faces of other crystals ionisation energies were on average 0.8 eV too low in r²SCAN and 0.4 eV off in HSE06, and up to 1.7 and 1.1 too low. No slab in those tests had a U."}, "notes": ["The slab was started in the crystal's magnetic order, and no other was tried at the face.", "The moments are sizes, for each element's outermost atoms, however deep those lie. Each is within a sphere whose radius is about 0.4 of its atom's shortest bond, so a change in that bond at the face changes the value by that alone.", "The slab's two sides differ, so its energy and stress are their means, and any pair of numbers is in the order of the terminations.", "The slab is bare and stoichiometric. A learned potential (PET-OMat) chose its cut and starting positions, from which r²SCAN+U relaxed it, with its middle held. A reconstruction may have been missed.", "The remaining notes are on the crystal's structure and ground state.", "In our tests on oxides, the gap in r²SCAN with a U missed measured ones by 0.5 eV on average, and was about as often too wide as too narrow.", "r²SCAN+U can choose the wrong magnetic order, or give one to a crystal that really has none.", "With a U, an order of the d orbitals can distort a crystal far more than it really does."], "caution": "Some of these results are doubtful; see the notes after them.", "values": {"mean_surface_energy_J_per_m2": 0.67, "ionisation_energy_eV": [4.82, 4.35], "electron_affinity_eV": [3.15, 2.68], "mean_tensile_surface_stress_averaged_over_directions_N_per_m": 0.9, "outer_atoms_move_out_from_slab_middle_A": [{"Sr": -0.31}, {"Sr": -0.33, "Ba": -0.1}], "moment_within_spheres_of_topmost_atoms_μB": [{"Co": 0.93}, {"Co": 0.94}], "their_moment_within_spheres_in_the_crystal_μB": [{"Co": 0.93}, {"Co": 0.93}]}, "structure": {"cell": {"a": 4.857, "b": 5.493, "c": 9.395, "alpha": 90.08, "beta": 90.67, "gamma": 90.04}, "sites": [["Ba", "1a", 0, 0, 0], ["Sr", "1a", 0.012, 0.5001, 0.5017], ["Sr", "1a", 0.5037, 0.4987, 0.1692], ["Sr", "1a", 0.5166, 0.9993, 0.6674], ["Co", "1a", 0.1764, 0.4996, 0.8305], ["Co", "1a", 0.3529, 0.9996, 0.3406], ["Co", "1a", 0.6764, 0.4997, 0.8301], ["Co", "1a", 0.8534, 0.9999, 0.3404], ["O", "1a", 0.0954, 0.2273, 0.2662], ["O", "1a", 0.1058, 0.7722, 0.2661], ["O", "1a", 0.1191, 0, 0.4922], ["O", "1a", 0.4083, 0.4997, 0.6797], ["O", "1a", 0.4327, 0.7234, 0.908], ["O", "1a", 0.4354, 0.2757, 0.9077], ["O", "1a", 0.5892, 0.0004, 0.1886], ["O", "1a", 0.6084, 0.2252, 0.4153], ["O", "1a", 0.6175, 0.7742, 0.4149], ["O", "1a", 0.9144, 0.7223, 0.752], ["O", "1a", 0.9173, 0.2769, 0.7519], ["O", "1a", 0.9367, 0.5, 0.9827]], "relaxed_in": "r²SCAN+U (U = 2.3 eV on Co)", "starting_structure": "a calculated one from the Alexandria database", "slab": {"atoms": 120, "thickness_A": 28.5, "surface_cell": {"a": 4.86, "b": 10.88, "gamma": 89.4}}}, "ground_state": {"method": "r²SCAN+U", "program": "dft", "energy_above_hull_meV_per_atom": 8, "magnetic_order": "antiferromagnetic", "kind_of_order_is_decided_in_this_method": false}, "notes_on_the_results": {"notes": ["Those differ slightly, which adds to the error of any difference between the runs, and can by itself fail a check.", "A calculation of the band edges in HSE06 failed.", "The cut breaks 17.0 Sr–O (2.56 to 2.80 Å) and 7.6 Ba–O (2.75 to 3.24 Å) bonds per nm², besides 1.9 Sr–O (3.36 Å) contacts, for the two new faces together.", "In the slab's middle, the orbitals that have a U started from the crystal's own filling. Near its faces they went on from a thinner slab's, which had started from that too. The free atoms were slightly shaken. Some or all of the outer Co ions ended in another filling than the crystal's. The outer ions' other fillings weren't searched, and one may lie lower.", "The remaining notes are on the crystal's structure and ground state.", "The crystal's structure is within 0.1 Å of space group Pm.", "The crystal's relaxation began in space group Pm with 20 atoms in the primitive cell, and didn't keep that symmetry.", "The magnetic order is undecided, since the lowest states are too close to rank with confidence."]}, "run_times": {"this_property": ["The learned potential PET-OMat, first guess at the structure, which DFT may not use (40 atoms): 12 s on 4 vCPUs (Intel Xeon).", "The learned potential PET-OMat, screening and relaxations of candidate slabs, 5 runs: from 76 s (at most 96 atoms, 1 face) to 6.2 min (at most 200 atoms, 8 faces) on 16 vCPUs, summing to 16 min.", "r²SCAN+U single point, 13 runs (spin-polarised): from 36 s (40 atoms, 30 k-points) to 5.0 min (120 atoms, 10 k-points, cell with vacuum) on 16 vCPUs, summing to 33 min.", "r²SCAN+U relaxation in a fixed cell, 6 runs (spin-polarised): from 1.7 min (40 atoms, 30 k-points, 6 steps) to 11 min (120 atoms, 8 k-points, cell with vacuum, 7 steps) on 16 vCPUs (AMD EPYC), summing to 32 min.", "r²SCAN+U single point with band energies, 3 runs (spin-polarised): from 26 s (40 atoms, 20 k-points, bands at 1 k-point) to 9.8 min (120 atoms, 10 k-points, bands at 22 k-points, cell with vacuum) on 16 vCPUs (AMD EPYC), summing to 19 min.", "HSE06 single point with band energies (40 atoms, 20 k-points, bands at 5 k-points, spin-polarised): 2.2 min on 32 vCPUs (AMD EPYC).", "HSE06 single point, with its SCF unconverged, 4 runs (80 atoms, 6 k-points, spin-polarised, cell with vacuum): 22 to 31 min each on 32 vCPUs (Intel Xeon), summing to 1.7 h.", "r²SCAN+U single point, with its SCF unconverged, 5 runs (120 atoms, spin-polarised, cell with vacuum): from 60 min (10 k-points) to 6.9 h (36 k-points) on 32 vCPUs, summing to 14 h.", "r²SCAN+U single point, out of memory, 2 runs (120 atoms, spin-polarised, cell with vacuum): 18 s (10 k-points) and 43 s (36 k-points) on 32 vCPUs (Intel Xeon).", "r²SCAN+U single point (120 atoms, 10 k-points, spin-polarised, cell with vacuum): 4.4 h on 32 vCPUs (Intel Xeon).", "Together these used 661 vCPU-hours.", "These runs were for 5 cuts of its faces together."]}}